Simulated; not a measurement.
{"formula": "CsLuZnTe2Se", "space_group": "Cmcm", "property": "Bader charges", "method": {"name": "r²SCAN+rVV10, with Bader's analysis of the density", "program": "our DFT code", "known_error": "In our tests on over 100 crystals, our DFT code's and VASP's mean charges of an element differed by 0.01 e in the median, and by about 0.3 e at most, in perchlorates, where our DFT code's match a calculation with all the electrons."}, "notes": ["A Bader charge is not an oxidation state: in a salt it's usually smaller, and in an alloy it also counts how the atoms share the space.", "Our own script averages the atoms' charges, and gives any maximum of the density on a bond between two like atoms of a non-metal or metalloid to those atoms.", "The values leave out spin–orbit coupling.", "The remaining notes are on the crystal's structure and ground state.", "The gap in r²SCAN+rVV10 is typically 20 to 30% too narrow, by our tests.", "With spin–orbit coupling a gap in r²SCAN+rVV10 is usually too narrow, so it needn't be nearer the real one than the gap without."], "structure": {"cell": {"a": 4.24, "b": 16.427, "c": 11.061}, "sites": [["Cs", "4c", 0, 0.2676, 0.25], ["Lu", "4a", 0, 0, 0], ["Zn", "4c", 0, 0.541, 0.25], ["Te", "8f", 0, 0.3744, 0.5501], ["Se", "4c", 0, 0.9539, 0.25]], "relaxed_in": "r²SCAN+rVV10", "starting_structure": "a calculated one from the Open Quantum Materials Database"}, "values": {"mean_charges_e": {"Cs": 0.79, "Lu": 1.85, "Zn": 0.63, "Te": -1.07, "Se": -1.14}, "mean_basin_volumes_Å3": {"Cs": 37.3, "Lu": 15.3, "Zn": 15.2, "Te": 45.5, "Se": 33.7}}, "ground_state": {"method": "r²SCAN+rVV10", "program": "our DFT code", "energy_above_hull_meV_per_atom": 9, "magnetic_order": "none"}, "run_times": {"this_property": ["Our DFT code, r²SCAN+rVV10 single point with Bader charges (12 atoms, 120 k-points): 75 s on 4 vCPUs (Intel Xeon)."]}}